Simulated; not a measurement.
{"formula": "C4H12Cu3N20", "space_group": "P-1", "property": "effective masses", "method": {"name": "r²SCAN+rVV10 without spin–orbit coupling or phonons, as the bare bands' conductivity masses, averaged over each edge's carriers at 300 K", "program": "The DFT code and BoltzTraP2 26.3.1"}, "notes": ["A carrier's mass is the harmonic mean over directions.", "The distance to the next band is the least at one k-point, among the states within 0.1 eV of the edge.", "The moments are held in their order, which a real crystal may have lost at 300 K. Another order, even of nearly the same energy, can halve or double a heavy mass.", "Values are capped at 50 mₑ. A heavier mass is only rough, and the interpolation's noise can make it far too light.", "The remaining notes are on the crystal's structure and ground state.", "r²SCAN makes azides too stable beside N₂. So an azide can seem stable though the real one would release energy by giving off N₂.", "Without a U, the gap in r²SCAN+rVV10 of a compound with moments on an open d shell can be several times too narrow.", "r²SCAN+rVV10 can choose the wrong magnetic order, or give one to a crystal that really has none."], "caution": "Some of these results are doubtful; see the notes after them.", "structure": {"cell": {"a": 8.272, "b": 10.148, "c": 10.852, "alpha": 99.62, "beta": 101.45, "gamma": 111.11}, "sites": [["Cu", "2i", 0.0531, 0.2165, 0.2011], ["Cu", "2i", 0.1112, 0.8976, 0.5722], ["Cu", "2i", 0.2703, 0.0758, 0.3841], ["C", "2i", 0.1022, 0.5126, 0.2183], ["C", "2i", 0.2186, 0.6531, 0.8541], ["C", "2i", 0.2848, 0.5165, 0.2809], ["C", "2i", 0.3462, 0.3841, 0.0985], ["N", "2i", 0.038, 0.6219, 0.7718], ["N", "2i", 0.0517, 0.9113, 0.3887], ["N", "2i", 0.0654, 0.1802, 0.704], ["N", "2i", 0.075, 0.8608, 0.0231], ["N", "2i", 0.12, 0.9637, 0.1073], ["N", "2i", 0.136, 0.2384, 0.4378], ["N", "2i", 0.1703, 0.0708, 0.1955], ["N", "2i", 0.1786, 0.265, 0.791], ["N", "2i", 0.1642, 0.9248, 0.7642], ["N", "2i", 0.1994, 0.7108, 0.5346], ["N", "2i", 0.2213, 0.3453, 0.5277], ["N", "2i", 0.2935, 0.3787, 0.2197], ["N", "2i", 0.2981, 0.0141, 0.8471], ["N", "2i", 0.3073, 0.4494, 0.611], ["N", "2i", 0.3384, 0.0648, 0.574], ["N", "2i", 0.3539, 0.7392, 0.5665], ["N", "2i", 0.3684, 0.8762, 0.2956], ["N", "2i", 0.4241, 0.0978, 0.9262], ["N", "2i", 0.4927, 0.2421, 0.4008], ["N", "2i", 0.4883, 0.0945, 0.6407], ["H", "2i", 0.0434, 0.6101, 0.6774], ["H", "2i", 0.0843, 0.5076, 0.1148], ["H", "2i", 0.0872, 0.6102, 0.2645], ["H", "2i", 0.2238, 0.6854, 0.9563], ["H", "2i", 0.2494, 0.5568, 0.8355], ["H", "2i", 0.2451, 0.3974, 0.0267], ["H", "2i", 0.3192, 0.7435, 0.8329], ["H", "2i", 0.3026, 0.5243, 0.3846], ["H", "2i", 0.3552, 0.2819, 0.0587], ["H", "2i", 0.3869, 0.3598, 0.2831], ["H", "2i", 0.3945, 0.6106, 0.2709], ["H", "2i", 0.477, 0.4756, 0.1176]], "relaxed_in": "r²SCAN+rVV10", "starting_structure": "a measured one from the Crystallography Open Database"}, "values": {"electron_mass_mₑ": "over 50", "electron_masses_by_direction_mₑ": {"at 18° from the normal to the bc plane": "over 50", "at 7° from b": "over 50", "normal to the ab plane": "over 50"}, "electron_mass_within_layers_mₑ": "over 50", "electron_density_of_states_mass_mₑ": 11, "effective_density_of_conduction_states_at_300_K_per_cm3": 9.3e+20, "distance_to_the_next_conduction_band_of_its_spin_eV": 0.03, "hole_mass_mₑ": 15, "hole_masses_by_direction_mₑ": {"at 3° from a": 5.8, "at 16° from [111]": 49, "at 19° from [01−1]": "over 50"}, "hole_mass_within_layers_mₑ": 11, "hole_density_of_states_mass_mₑ": 8.5, "effective_density_of_valence_states_at_300_K_per_cm3": 6.2e+20, "distance_to_the_next_valence_band_of_its_spin_eV": 0.0}, "ground_state": {"method": "r²SCAN+rVV10", "program": "dft", "energy_above_hull_meV_per_atom": 400, "magnetic_order": "antiferromagnetic"}, "notes_on_the_results": {"notes": ["Electrons: 92 mₑ at 18° from the normal to the bc plane, 240 at 7° from b and 2600 normal to the ab plane, with a harmonic mean of 190. Within the layers the mass runs from 110 mₑ at 5° from a to 1400 at 16° from the normal to the ab plane, with a harmonic mean of 200. Their density-of-states mass, with all bands and valleys, is 11.1 mₑ. At the edge's own wavevector, the next band of its spin lies 0.08 eV higher. Among the states within 0.1 eV of the edge, that vertical distance falls to about 0.03 eV.", "Holes: 5.85 mₑ at 3° from a, 49.3 at 16° from [111] and 66 at 19° from [01−1], with a harmonic mean of 14.5. Within the layers the mass runs from 5.86 mₑ at 2° from a to 54 at 14° from c, with a harmonic mean of 10.6, or 10.5 with the heavier counted as 50. Their density-of-states mass, with all bands and valleys, is 8.50 mₑ. At the edge's own wavevector, the next band of its spin lies 0.02 eV lower. Among the states within 0.1 eV of the edge, that vertical distance falls to zero.", "The gap of these bands, 0.86 eV, is well under HSE06's, 2.44, but HSE06 can overstate the gaps of such compounds, so either may be the nearer.", "The magnetic cell is twice as large as the crystal's primitive cell. That folds the bands, so the next band can be the same one, brought from another wavevector.", "The remaining notes are on the crystal's structure and ground state.", "The crystal's relaxation moved far from the starting structure.", "Its volume ends 7% smaller than in the measured structure from which it began. The calculation leaves out thermal and zero-point expansion."], "on_the_method": {"known_error": "We have no test on magnets or on bands as narrow as its electrons' and holes', whose masses depend strongly on the functional, and whose real carriers often hop as small polarons."}}, "run_times": {"this_property": ["r²SCAN+rVV10 single point with band energies, 7 runs (156 atoms, 30 k-points, spin-polarised): from 6.7 min (bands at 21 k-points) to 25 min (bands at 160 k-points) on 16 vCPUs, summing to 97 min.", "BoltzTraP2, band interpolation and Boltzmann transport (156 atoms, 36 bands, 163 irreducible k-points): 6 s on 4 vCPUs (AMD EPYC).", "Together these used 26 vCPU-hours."]}}